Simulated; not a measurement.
{"stack_from_the_bottom_up": "Ir(111) | Si-terminated NiSi2(111)", "subject": "The electrical resistance and the adhesion of a clean, sharp join of two conductors, as at the floor of a via in a chip's wiring.", "series": ["Sharp joins with Ir(111) (what changes is the other conductor, and with it the match of the lattices)", "Sharp joins with Si-terminated NiSi2(111) (what changes is the other conductor, and with it the match of the lattices)"], "method": {"structure": "Plane-wave PAW r²SCAN in our DFT code, at 0 K, with a smooth cutoff centred on 570 eV and no spin–orbit coupling. The slab has 149 atoms and 86 Å², with vacuum beyond it and a dipole correction. Its crystals share one plane lattice, at which each bulk was relaxed along the normal. Each lead's outer planes keep that bulk's spacing, and the upper ones move as one block. The rest was relaxed with 12 k-points in the plane and 0.2 eV of Gaussian smearing, without spin.", "search": "The learned potentials PET-MAD-XS and PET-MAD proposed forms, in 450 relaxations and short anneals. Those varied each crystal's translation and twin, and the number of each lead's atoms at its face (by whole formula units), which come from or go to its bulk. 2 of 2 independent searches ended within 0.01 J/m² of PET-MAD's lowest. r²SCAN relaxed 6 forms, and the lowest that kept both leads' crystals whole is given. The faces, their terminations and orientation, and the repeat were chosen, and not searched. The interfaces were kept sharp, so mixing and reaction weren't tried.", "resistance": "Landauer transmission at zero bias between two semi-infinite perfect crystals, from plane-wave PAW DFT in our DFT code, in r²SCAN, PBEsol, LAK (the meta-GGA of Lebeda, Aschebrock and Kümmel) and PBEsol+SOC (with spin–orbit coupling), all on one structure. The junction's potential comes from a slab of 270 atoms, with about 15 Å or more of each crystal, k-points that span 38 Å or more, a Gaussian smearing of 0.1 eV and no search for lower electronic states. Each crystal's potential comes from a bulk run of its own. The plane waves fade out smoothly around 570 eV in r²SCAN, 360 eV in PBEsol, 570 eV in LAK and 360 eV in PBEsol+SOC. The conductance per area, G, is averaged over the electrons' energies at 300 K, with the atoms at rest, and is summed over 74 inequivalent k-points in r²SCAN, on a fixed mesh of 12×12. With G₁ and G₂ the perfect crystals' ballistic conductances, the specific resistance is 1/G − (1/G₁ + 1/G₂)/2, a formula that takes the arriving electrons' directions to be randomised. 1 fΩ m² is 10⁻¹⁵ Ω m².", "adhesion": "The work of adhesion parts two materials. A bare lead is left with a perfect, pure face, for which any atoms come from or go to its bulk. Each half keeps the stack's plane lattice, and was shaken and relaxed by r²SCAN, with no search for reconstructions. The energies are single points with 22 k-points and 0.15 eV of smearing, extrapolated to none, each with a search for lower electronic states, which tries other magnetic orders in r²SCAN only. PBEsol and RPBE use r²SCAN's structures, scaled evenly to their own mean volume of the two leads."}, "checks_and_errors": {"resistance": "This method missed its lab check. On sharp joins of 27 pairs of elemental metals, the main method differed from the resistances measured in cold, mostly sputtered multilayers by a factor of 1.8 on average, with 16 too high, and several off by over threefold. A magnet counted by a quarter of the sum of its two spins' resistances. Without the 4 pairs that mix most in those samples the mean factor was 1.6. Where two pairs' measurements differ by over 75%, it ordered them rightly 83% of the time. Through a layer of h-BN it was many orders of magnitude under the one measurement, whose transferred sheet may not have been in clean contact. We found no usable measurement for a conducting liner, a residue or a compound's join. As a second code, SIESTA with TBtrans repeated 88 of our smaller junctions in PBEsol, on the same structures and by the same formula. Of those, 53 had a liner or residue, and 81 were drawn at random. It gave no result on 2 more. It hadn't finished 2 more. Our DFT code's whole resistance differed from SIESTA's by a median 1.9%, and by at most 17%.", "adhesion": "Works of adhesion missed our lab check, on 12 similar pairs, nearly all with Cu. Clean cells at 0 K differed from the measurements, most of which were made hot, by 99% of their size on average (10 too high).", "our_tests_of_these_stacks": "In 12 stacks, longer leads with refined k-points moved the resistance by under 4%, but by 9% through graphene. In eight, denser k-points moved the work by under 1%. Relaxing 4 Å more of each lead moved the work by up to 3%, and the resistance by up to 4% in six joins and by 5, 9 and 21% through three crystalline films. In 12 joins drawn at random, a search of twice the effort from another seed found a form over 0.01 J/m² lower once, by 0.02 J/m². Another orientation can change both values far more. ", "limits": "A real join is often rough, mixed or contaminated. A small repeat has no widely spaced misfit dislocations, and fixes the crystals' orientation and strain."}, "layers_in_r²SCAN": {"lower Ir": {"crystal": "fcc", "surface_cells": 13, "principal_strains_in_the_plane_percent": [1.4, 1.4], "strain_along_the_normal_percent": -0.7}, "upper NiSi2": {"crystal": "fluorite", "surface_cells": 7, "principal_strains_in_the_plane_percent": [-1.4, -1.4], "strain_along_the_normal_percent": 1.0, "least_angle_between_its_closest_rows_and_those_of_the_crystal_below_deg": 5}, "atoms_added_to_the_lower_and_the_upper_lead's_perfect_face": [0, 0]}, "resistance": {"by_method": {"r²SCAN": {"specific_resistance_fOhm_m2": 2.46, "conductance_per_fOhm_m2": 0.2823, "perfect_crystal's_ballistic_conductance_per_fOhm_m2": {"lower Ir": 1.84, "upper NiSi2": 0.616}, "percent_of_channels_reflected": {"lower Ir": 84.7, "upper NiSi2": 54.2}, "percent_that_must_reflect_for_want_of_a_channel_at_the_same_wavevector_of_this_cell": {"lower Ir": 67.0, "upper NiSi2": 0.0}, "change_in_the_resistance_on_every_other_k_point_percent": -3.6}, "PBEsol": {"specific_resistance_fOhm_m2": 2.09, "conductance_per_fOhm_m2": 0.3199, "perfect_crystal's_ballistic_conductance_per_fOhm_m2": {"lower Ir": 1.87, "upper NiSi2": 0.654}, "percent_of_channels_reflected": {"lower Ir": 82.8, "upper NiSi2": 51.1}, "percent_that_must_reflect_for_want_of_a_channel_at_the_same_wavevector_of_this_cell": {"lower Ir": 65.0, "upper NiSi2": 0.0}, "change_in_the_resistance_on_every_other_k_point_percent": 0.9}, "LAK": {"specific_resistance_fOhm_m2": 2.74, "conductance_per_fOhm_m2": 0.2581, "perfect_crystal's_ballistic_conductance_per_fOhm_m2": {"lower Ir": 1.81, "upper NiSi2": 0.586}, "percent_of_channels_reflected": {"lower Ir": 85.8, "upper NiSi2": 55.9}, "percent_that_must_reflect_for_want_of_a_channel_at_the_same_wavevector_of_this_cell": {"lower Ir": 68.0, "upper NiSi2": 0.0}, "change_in_the_resistance_on_every_other_k_point_percent": -3.5}, "PBEsol+SOC": {"specific_resistance_fOhm_m2": 2.1, "conductance_per_fOhm_m2": 0.3173, "perfect_crystal's_ballistic_conductance_per_fOhm_m2": {"lower Ir": 1.76, "upper NiSi2": 0.654}, "percent_of_channels_reflected": {"lower Ir": 82.0, "upper NiSi2": 51.5}, "percent_that_must_reflect_for_want_of_a_channel_at_the_same_wavevector_of_this_cell": {"lower Ir": 63.0, "upper NiSi2": 0.0}, "change_in_the_resistance_on_every_other_k_point_percent": 0.7}}, "range_across_methods_as_percent_of_their_mean": 27.7, "what_it_adds_to_a_via_of_10_by_10_nm_in_r²SCAN_ohm": 24.6, "specific_resistance_if_the_join_scattered_every_electron_at_random_from_r²SCAN's_leads_fOhm_m2": 1.08}, "adhesion": {"lower Ir | upper NiSi2": {"work_of_adhesion_J_m2": {"r²SCAN": 3.63, "PBEsol": 3.81, "RPBE": 2.97}, "work_functions_of_the_parted_faces_in_r²SCAN_eV": {"lower half": 5.53, "upper half": 4.54}}}, "other_low_forms": [{"r²SCAN_energy_over_the_given_form_J_m2": 0.013, "r²SCAN_specific_resistance_fOhm_m2": 2.65}], "with_copper_for_comparison": {"Cu(111) | Ir(111)": {"specific_resistance_fOhm_m2": {"r²SCAN": 0.486, "PBEsol": 0.488, "LAK": 0.503, "PBEsol+SOC": 0.496}, "work_of_adhesion_J_m2": {"r²SCAN": 3.39, "PBEsol": 3.57, "RPBE": 2.62}}}, "bonds_and_charges_in_r²SCAN": {"lower Ir | upper NiSi2": {"spacing_of_the_two_first_layers_A": 1.93, "their_ranges_of_heights_A": [0.35, 0.21], "pairs_of_the_two_materials": {"Ir-Si": {"shortest_A": 2.25, "within_3.02_A": {"per_nm2": 22.2, "mean_A": 2.5}}, "Ir-Ni": {"shortest_A": 2.73, "within_3.25_A": {"per_nm2": 12.9, "mean_A": 2.97}}}, "atoms_at_the_interface": {"lower Ir": {"Ir": {"atoms": 13, "mean_bader_charge_e": -0.4}}, "upper NiSi2": {"Si": {"atoms": 7, "mean_bader_charge_e": 1.04}}}}, "the leads' deeper relaxed planes": {"lower Ir": {"Ir": {"atoms": 26, "mean_bader_charge_e": 0.01}}, "upper NiSi2": {"Si": {"atoms": 21, "mean_bader_charge_e": 0.55}, "Ni": {"atoms": 7, "mean_bader_charge_e": -1.07}}}, "net_bader_charge_e_per_nm2": {"lower Ir": -5.8, "upper NiSi2": 5.8}}, "structure": {"about": "The relaxed slab. Its first 26 atoms and its next 42 are perfect crystal, which the lower and the upper lead continue.", "cell_A": [[9.9396, 0.0, 0.0], [-4.9698, 8.608, 0.0], [0.0, 0.0, 36.0]], "atoms_A": [["Ir", 5.352, 4.414, 8.704], ["Ir", 4.588, 7.063, 8.704], ["Ir", 8.793, 1.104, 8.704], ["Ir", -1.911, 3.752, 8.704], ["Ir", -2.676, 6.401, 8.704], ["Ir", 1.529, 0.441, 8.704], ["Ir", 0.765, 3.09, 8.704], ["Ir", 0.0, 5.739, 8.704], ["Ir", -0.765, 8.387, 8.704], ["Ir", 3.441, 2.428, 8.704], ["Ir", 2.676, 5.076, 8.704], ["Ir", 1.911, 7.725, 8.704], ["Ir", 6.117, 1.766, 8.704], ["Ir", 4.205, 5.518, 6.5], ["Ir", 3.441, 8.167, 6.5], ["Ir", 7.646, 2.207, 6.5], ["Ir", 6.881, 4.856, 6.5], ["Ir", -3.823, 7.504, 6.5], ["Ir", 0.382, 1.545, 6.5], ["Ir", -0.382, 4.194, 6.5], ["Ir", -1.147, 6.842, 6.5], ["Ir", 3.058, 0.883, 6.5], ["Ir", 2.294, 3.531, 6.5], ["Ir", 1.529, 6.18, 6.5], ["Ir", 5.734, 0.221, 6.5], ["Ir", 4.97, 2.869, 6.5], ["Si", 3.719, 3.076, 23.519], ["Si", 7.269, 1.846, 23.519], ["Si", 0.879, 0.616, 23.519], ["Si", -0.541, 7.995, 23.519], ["Si", 3.009, 6.765, 23.519], ["Si", 6.559, 5.535, 23.519], ["Si", 0.169, 4.305, 23.519], ["Ni", 4.429, 5.125, 24.322], ["Ni", -1.961, 3.895, 24.322], ["Ni", 1.589, 2.666, 24.322], ["Ni", 5.139, 1.436, 24.322], ["Ni", 8.688, 0.206, 24.322], ["Ni", -2.671, 7.585, 24.322], ["Ni", 0.879, 6.355, 24.322], ["Si", 5.849, 3.486, 25.126], ["Si", -0.541, 2.256, 25.126], ["Si", 3.009, 1.026, 25.126], ["Si", 1.589, 8.404, 25.126], ["Si", 5.139, 7.175, 25.126], ["Si", -1.251, 5.945, 25.126], ["Si", 2.299, 4.715, 25.126], ["Si", 1.589, 2.666, 26.66], ["Si", 5.139, 1.436, 26.66], ["Si", 8.688, 0.206, 26.66], ["Si", -2.671, 7.585, 26.66], ["Si", 0.879, 6.355, 26.66], ["Si", 4.429, 5.125, 26.66], ["Si", -1.961, 3.895, 26.66], ["Ni", 2.299, 4.715, 27.463], ["Ni", 5.849, 3.486, 27.463], ["Ni", -0.541, 2.256, 27.463], ["Ni", 3.009, 1.026, 27.463], ["Ni", 1.589, 8.404, 27.463], ["Ni", 5.139, 7.175, 27.463], ["Ni", -1.251, 5.945, 27.463], ["Si", 3.719, 3.076, 28.266], ["Si", 7.269, 1.846, 28.266], ["Si", 0.879, 0.616, 28.266], ["Si", -0.541, 7.995, 28.266], ["Si", 3.009, 6.765, 28.266], ["Si", 6.559, 5.535, 28.266], ["Si", 0.169, 4.305, 28.266], ["Ir", 8.807, 1.164, 15.247], ["Ir", -1.913, 3.756, 15.168], ["Ir", -2.616, 6.376, 15.266], ["Ir", 1.557, 0.438, 15.292], ["Ir", 0.702, 3.051, 15.222], ["Ir", -0.057, 5.737, 15.271], ["Ir", -0.761, 8.407, 15.27], ["Ir", 3.42, 2.38, 15.393], ["Ir", 2.613, 5.034, 15.514], ["Ir", 1.898, 7.798, 15.471], ["Ir", 6.118, 1.804, 15.206], ["Ir", 5.388, 4.373, 15.313], ["Ir", 4.641, 7.071, 15.514], ["Ir", 7.658, 2.201, 13.021], ["Ir", 6.856, 4.858, 13.047], ["Ir", -3.832, 7.492, 13.133], ["Ir", 0.39, 1.528, 13.042], ["Ir", -0.372, 4.211, 13.027], ["Ir", -1.136, 6.854, 13.056], ["Ir", 3.059, 0.884, 13.078], ["Ir", 2.294, 3.547, 13.133], ["Ir", 1.543, 6.193, 13.155], ["Ir", 5.749, 0.218, 13.102], ["Ir", 4.94, 2.877, 13.079], ["Ir", 4.189, 5.518, 13.167], ["Ir", 3.452, 8.151, 13.144], ["Ir", 6.483, 3.314, 10.868], ["Ir", 5.718, 5.97, 10.899], ["Ir", -4.97, 8.592, 10.892], ["Ir", -0.756, 2.644, 10.858], ["Ir", -1.528, 5.31, 10.867], ["Ir", -2.295, 7.951, 10.888], ["Ir", 1.92, 1.985, 10.887], ["Ir", 1.166, 4.645, 10.89], ["Ir", 0.392, 7.29, 10.895], ["Ir", 4.581, 1.325, 10.886], ["Ir", 3.814, 3.98, 10.903], ["Ir", 3.058, 6.62, 10.916], ["Ir", 7.26, 0.644, 10.887], ["Si", -1.989, 3.89, 17.416], ["Si", 1.741, 2.785, 17.231], ["Si", 5.109, 1.369, 17.222], ["Si", 8.602, 0.012, 17.214], ["Si", -2.829, 7.627, 17.203], ["Si", 1.05, 6.324, 17.21], ["Si", 4.362, 5.236, 17.215], ["Ni", -1.252, 5.973, 17.984], ["Ni", 2.333, 4.746, 18.217], ["Ni", 5.798, 3.504, 18.068], ["Ni", -0.515, 2.218, 17.983], ["Ni", 2.986, 1.037, 18.002], ["Ni", 1.58, 8.361, 18.158], ["Ni", 5.092, 7.17, 18.207], ["Si", 0.16, 4.305, 18.786], ["Si", 3.729, 3.071, 18.852], ["Si", 7.264, 1.834, 18.775], ["Si", 0.864, 0.632, 18.808], ["Si", -0.572, 7.99, 18.768], ["Si", 2.996, 6.767, 18.98], ["Si", 6.55, 5.542, 18.819], ["Si", 5.839, 3.488, 20.346], ["Si", -0.539, 2.248, 20.289], ["Si", 2.998, 1.026, 20.308], ["Si", 1.575, 8.398, 20.404], ["Si", 5.125, 7.181, 20.44], ["Si", -1.256, 5.958, 20.295], ["Si", 2.302, 4.72, 20.448], ["Ni", 6.57, 5.532, 21.185], ["Ni", 0.142, 4.303, 21.162], ["Ni", 3.72, 3.054, 21.207], ["Ni", 7.273, 1.856, 21.161], ["Ni", 0.884, 0.635, 21.187], ["Ni", -0.567, 8.001, 21.171], ["Ni", 2.998, 6.773, 21.277], ["Si", -1.965, 3.893, 21.985], ["Si", 1.579, 2.671, 21.982], ["Si", 5.141, 1.43, 21.978], ["Si", 8.691, 0.228, 21.986], ["Si", -2.675, 7.589, 21.983], ["Si", 0.849, 6.356, 21.98], ["Si", 4.437, 5.114, 21.985]]}, "run_times": ["r²SCAN relaxation of a bulk crystal, in our DFT code (1 atoms): 6 s on 8 vCPUs (AMD EPYC).", "r²SCAN relaxation of a bulk crystal, in our DFT code (3 atoms): 7 s on 16 vCPUs (Intel Xeon 6975P-C).", "r²SCAN relaxation of the bulk crystals on their common plane lattice, in our DFT code (3 atoms): 17 s on 16 vCPUs (AMD EPYC).", "search for the stack's forms with the learned potentials PET-MAD-XS and PET-MAD, 2 runs (149 atoms): 893 to 1,261 s each on 16 vCPUs (AMD EPYC, Intel Xeon).", "r²SCAN relaxation of the stack, in our DFT code, 6 runs (148 to 152 atoms): 232 to 3,596 s each on 32 vCPUs (AMD EPYC, AMD EPYC 9755).", "r²SCAN single point of a strained bulk crystal, in our DFT code, 2 runs (1 to 3 atoms): 26 to 27 s each on 16 vCPUs (AMD EPYC).", "r²SCAN single point, in our DFT code (149 atoms): 103 s on one H100.", "r²SCAN single point, in our DFT code (149 atoms): 1,791 s on 32 vCPUs (AMD EPYC).", "r²SCAN relaxation of one of the parted halves, in our DFT code, 2 runs (65 to 84 atoms): 201 to 260 s each on 16 vCPUs (AMD EPYC, Intel Xeon).", "r²SCAN single point, in our DFT code, 2 runs (65 to 84 atoms): 2,273 to 2,757 s each on 16 vCPUs (Intel Xeon).", "PBEsol relaxation of a bulk crystal, in our DFT code (1 atoms): 5 s on 8 vCPUs (AMD EPYC).", "PBEsol relaxation of a bulk crystal, in our DFT code (3 atoms): 7 s on 16 vCPUs (AMD EPYC).", "PBEsol single point, in our DFT code, 2 runs (65 to 84 atoms): 384 to 887 s each on 16 vCPUs (AMD EPYC).", "RPBE relaxation of a bulk crystal, in our DFT code (1 atoms): 5 s on 8 vCPUs (AMD EPYC).", "RPBE relaxation of a bulk crystal, in our DFT code (3 atoms): 9 s on 16 vCPUs (Intel Xeon).", "RPBE single point, in our DFT code, 2 runs (65 to 84 atoms): 432 to 1,032 s each on 16 vCPUs (AMD EPYC).", "PBEsol single point, in our DFT code (149 atoms): 48 s on one H100.", "RPBE single point, in our DFT code (149 atoms): 48 s on one H100.", "r²SCAN transmission in our DFT code, 2 runs (270 atoms): 171 to 175 s each on one H100.", "PBEsol transmission in our DFT code (270 atoms): 114 s on one H100.", "LAK transmission in our DFT code (270 atoms): 181 s on one H100.", "PBEsol+SOC transmission in our DFT code (270 atoms): 700 s on one H100."]}